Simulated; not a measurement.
{"formula": "Fe2NiAl", "space_group": "P4/mmm", "property": "magnetocrystalline anisotropy and orbital moments", "method": {"name": "r²SCAN with spin–orbit coupling, in the projected form, by second variation, summed by tetrahedra, without the spins' canting", "program": "dft", "known_error": "On 20 ferromagnetic metals in our tests, given their measured structures and orders, it had the measured easy direction for 16 and the anisotropy constant within a factor of two for 10, but another order can reverse its sign. r²SCAN has no unique form for spins that can tilt. On 60 random magnets with small cells, in the DFT code but with smearing, older PAW data and coarser k-meshes, the spin–orbit part in its multicollinear form, which we trust less, differed from the projected form's by a median of 21%, and had the other sign for 6."}, "notes": ["The anisotropy field is 2K/M, the magnetic hardness is √(K/μ₀M²), and the bound on the energy product is for a coercivity as large as that field.", "The anisotropy is for 0 K, and includes the dipolar energy. We haven't tested the orbital moments against measurements.", "The remaining notes are on the crystal's structure and ground state.", "r²SCAN puts the magnetic metals Cr, Fe and Co too low in energy beside many of their compounds, so one that has been made can seem unstable, most of all where that element is among its competing phases.", "r²SCAN can give a metal moments that are too large, or that the real one lacks, and can choose the wrong order."], "caution": "The crystal's structure or ground state is in some doubt; see the notes after the results.", "structure": {"cell": {"a": 3.509, "c": 3.84}, "sites": [["Fe", "2e", 0, 0.5, 0.5], ["Ni", "1a", 0, 0, 0], ["Al", "1c", 0.5, 0.5, 0]], "relaxed_in": "r²SCAN", "starting_structure": "a calculated one from the Alexandria database"}, "values": {"anisotropy_constant_MJ_per_m3": 0.083, "anisotropy_energy_meV_per_magnetic_atom": 0.012, "easy_axis": "c", "direction_is_clear_of_the_k_point_error": true, "anisotropy_field_T": 0.16, "magnetic_hardness_parameter": 0.25, "bound_on_the_energy_product_kJ_per_m3": 146, "spin_magnetisation_T": 1.31, "orbital_moments_μB": {"spins along c": {"Fe": 0.049, "Ni": 0.018}, "spins along a": {"Fe": 0.049, "Ni": 0.03}}}, "measured": ["Measured on Fe2NiAl (inverse Heusler, Hg2CuTi type, F-43m): saturation moment per atom 1.115 μB (SQUID magnetometry)."], "ground_state": {"method": "r²SCAN", "program": "dft", "energy_above_hull_meV_per_atom": 82, "magnetic_order": "ferromagnetic"}, "notes_on_the_results": {"notes": ["Spin–orbit coupling is added to the collinear state by second variation. In r²SCAN the spin moments within atomic spheres are Fe 2.70, Ni 0.34, Al −0.11 μB. The magnetic atoms are taken to be those of Fe.", "The easy axis is c. Spins at right angles to it, along a, cost 0.0123 meV per magnetic atom more, so K = 0.083 MJ/m³, to within about 0.019 from the k-points and how they are summed.", "In meV per magnetic atom, the energy along a less that along c is made of +0.075 from spin–orbit coupling in second variation with smearing, −0.001 from removing the smearing and −0.062 from the dipolar fields between the atoms (without a sample's shape). Half the change in each element's spin–orbit energy is Fe +0.152, Ni −0.078, Al +0.001. That splits what two elements cause together equally between them, and would add up to the first part if second order were exact.", "Orbital moments are means over a site's atoms, projected on orthogonalised (Löwdin) atomic orbitals, in second variation, and positive where parallel to the atom's spin.", "The dipolar part is summed over the spin density of the run without spin–orbit coupling. It leaves out each atom's field on itself, taking an atom to be all the points that lie nearest to it. With touching spheres as the atoms, it would be −0.060 meV per magnetic atom, in place of −0.062.", "In its projected form, r²SCAN sees the spin density only along the direction that is being tested, so a tilt of the spins away from that direction has no exchange field. Symmetry lets the spins cant when they lie along some of these directions. The projected form leaves out the energy of that canting, which can exceed the whole anisotropy, and reverse its sign.", "The finest k-mesh has 6,912 points. The directions' energies are summed on it by tetrahedra, which have no smearing but converge more slowly with the k-mesh. The density, the spin and orbital moments and the elements' shares have a Gaussian smearing of 0.1 eV. The PAW data and the cutoff, of 561 eV, are the defaults of the DFT code.", "The remaining notes are on the crystal's structure and ground state.", "Another structure of this formula, one from OQMD in space group F-43m, lies 33 meV per atom below the crystal."]}, "run_times": {"this_property": ["r²SCAN single point (4 atoms, 864 k-points, spin-polarised): 14 s on 4 vCPUs (Intel Xeon).", "NumPy and SciPy, dipolar sum over the spin density: 2 s on 4 vCPUs (Intel Xeon).", "r²SCAN single point with force-theorem magnetic anisotropy, continued from the converged state (4 atoms, 864 k-points, 6,912-point k-mesh for the non-self-consistent bands, spin-polarised): 75 s on 4 vCPUs (Intel Xeon).", "Together these used 6.1 vCPU-minutes."]}}